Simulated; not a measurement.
{"material": "amorphous Nb₀.₇Zr₀.₃O₂.₃₅ on InGaAs₂", "family": "amorphous insulators on silicon, germanium and other cubic channels", "design": {"channel": "InGaAs2", "host": "Nb", "guest": "Zr", "share": 0.3, "nitrogen": 0}, "what": "one cell of amorphous Nb₀.₇Zr₀.₃O₂.₃₅", "formula": "Nb20Zr9O68", "method": "Quenched from the melt with the learned potential PET-MAD, which also gave the vibrations, and relaxed with its cell in r²SCAN (our DFT code). The gap with vibrations is from one snapshot, so its difference from the gap at rest is noisy. A gap is at Γ. It passes over one filled level for every 20 anions, and up to as many empty ones that are spread over fewer than ten atoms. Our DFT code is version 0.2.0, and VASP is version 6.6.1, in our patched build r10. PET-MAD gives forces in two ways, as the gradient of its energy and by a quicker direct prediction, which needn't agree with it. This cell was quenched with the gradient, and the glasses in the method's own check against measurements with the direct forces. The optical permittivity is from r²SCAN in VASP.", "check_against_measurements": {"summary": "This method failed its check, against internal photoemission from one group on 12 channels and photoemission from seven groups on silicon. Between channels, a change in the insulator's conduction edge over the channel's valence edge was 0.68 eV off (root mean square), where 0.5 was allowed and predicting no change gives 0.70. A change of insulator was 0.69 eV off for electrons, against 0.64, and 0.87 for holes, against 0.92. Without silica, both were about twice as far off as predicting no change. Against internal photoemission, the conduction edges of insulators other than silica lay 0.5 eV too low on silicon, on average, and 0.5 eV too high on germanium. Barriers for holes were 0.7 eV too high on average, and Al₂O₃'s and HfO₂'s on silicon 0.9 to 2.3 eV too high. Nine of the alloy channels weren't compared, SiGe among them. The channel's gap, which the barrier for electrons subtracts, is unchecked, as are the density, the permittivity and the bonds.", "properties": {}}, "caveats": ["By our own rule, a cell is partly crystallised if its cations' strongest Bragg peak is over half a perfect crystal's. Glassy ones have 0.15 to 0.4 of it, and some lie between.", "The hybrid's gaps of these glasses can miss those of real films by about 2 eV either way. Silica's is 9.9 eV against a measured 8.9 (Afanas'ev and Stesmans, 2000)."], "quench_ps": 14.7, "partly_crystallised": false, "density_g_cm3": 4.232, "optical_permittivity_zz": 4.233, "gap_ev": {"r2scan": 3.518, "hse06": 4.567, "dielectric_dependent_pbe0": 5.207, "dielectric_dependent_pbe0_with_vibrations": 4.876}, "cations": {"Nb": {"anions_around": 5.35, "median_bond_angstrom": 1.947}, "Zr": {"anions_around": 6.222, "median_bond_angstrom": 2.114}}, "largest_force_left_ev_angstrom": 0.032, "structure_from_learned_potential": {"lattice_angstrom": [[11.469, 0.0, 0.0], [0.0, 11.469, 0.0], [0.0, 0.0, 11.469]], "sites_fractional": [["Nb", 0.5871, 0.3383, 0.5272], ["O", 0.5157, 0.536, 0.2811], ["O", 0.8304, 0.2747, 0.7893], ["O", 0.6215, 0.5432, 0.0158], ["Nb", 0.1436, 0.7308, 0.6645], ["Zr", 0.0487, 0.7284, 0.3899], ["Zr", 0.0617, 0.6238, 0.96], ["Nb", 0.8663, 0.9332, 0.5867], ["O", 0.414, 0.9634, 0.3921], ["O", 0.347, 0.9061, 0.7677], ["O", 0.7355, 0.4307, 0.2071], ["Nb", 0.6282, 0.1233, 0.9802], ["O", 0.7525, 0.6043, 0.8133], ["O", 0.9649, 0.4939, 0.8526], ["O", 0.8653, 0.6061, 0.394], ["Zr", 0.6352, 0.6852, 0.9099], ["Nb", 0.5512, 0.0169, 0.4778], ["O", 0.1638, 0.0532, 0.3746], ["Nb", 0.3091, 0.1221, 0.0578], ["O", 0.9702, 0.9044, 0.0309], ["O", 0.9078, 0.0884, 0.5916], ["O", 0.4915, 0.3202, 0.3902], ["O", 0.4718, 0.1243, 0.0421], ["O", 0.5215, 0.1493, 0.5495], ["O", 0.5183, 0.8951, 0.5941], ["Nb", 0.1548, 0.3937, 0.1113], ["O", 0.6189, 0.2839, 0.9322], ["O", 0.7199, 0.2134, 0.1181], ["Zr", 0.8901, 0.2688, 0.6261], ["Nb", 0.6611, 0.3941, 0.0519], ["Nb", 0.9605, 0.4802, 0.4477], ["O", 0.8027, 0.0805, 0.9278], ["O", 0.5031, 0.8162, 0.9408], ["O", 0.6467, 0.0707, 0.3512], ["Nb", 0.9166, 0.9776, 0.891], ["Nb", 0.4356, 0.4019, 0.2577], ["O", 0.5043, 0.6425, 0.6002], ["Nb", 0.2069, 0.2073, 0.3382], ["O", 0.0385, 0.3299, 0.53], ["O", 0.8205, 0.923, 0.2195], ["Nb", 0.629, 0.7598, 0.5725], ["O", 0.2573, 0.9944, 0.5761], ["O", 0.1974, 0.7797, 0.5084], ["O", 0.7127, 0.9341, 0.5269], ["O", 0.9636, 0.8626, 0.4816], ["O", 0.4821, 0.579, 0.8334], ["Zr", 0.8856, 0.6063, 0.7114], ["O", 0.0168, 0.2797, 0.0229], ["O", 0.0128, 0.46, 0.1534], ["O", 0.2749, 0.4379, 0.2226], ["O", 0.3338, 0.1999, 0.2439], ["O", 0.2507, 0.2856, 0.4754], ["Zr", 0.1167, 0.8633, 0.1402], ["O", 0.6319, 0.7165, 0.42], ["Zr", 0.211, 0.0209, 0.7565], ["Nb", 0.2578, 0.9293, 0.4346], ["O", 0.6575, 0.4685, 0.4688], ["O", 0.9855, 0.7709, 0.2311], ["O", 0.2407, 0.1846, 0.698], ["O", 0.1112, 0.8808, 0.7084], ["O", 0.7504, 0.8058, 0.9818], ["O", 0.183, 0.8274, 0.3049], ["O", 0.1773, 0.4926, 0.9858], ["O", 0.8851, 0.1568, 0.248], ["O", 0.2798, 0.0647, 0.9127], ["Zr", 0.8922, 0.3211, 0.1771], ["O", 0.8686, 0.8992, 0.7509], ["Nb", 0.4156, 0.5485, 0.6985], ["Nb", 0.7505, 0.0687, 0.2215], ["O", 0.2456, 0.2686, 0.038], ["Nb", 0.8345, 0.78, 0.1209], ["O", 0.7872, 0.7289, 0.6099], ["Nb", 0.181, 0.3153, 0.6312], ["O", 0.6543, 0.0092, 0.096], ["O", 0.7277, 0.2626, 0.5614], ["O", 0.5092, 0.3508, 0.1282], ["Zr", 0.6951, 0.5722, 0.3243], ["O", 0.0917, 0.5543, 0.3858], ["O", 0.9207, 0.6599, 0.044], ["O", 0.0465, 0.3013, 0.7456], ["O", 0.218, 0.0084, 0.1351], ["O", 0.4993, 0.4046, 0.6472], ["O", 0.2811, 0.661, 0.7132], ["O", 0.0953, 0.2729, 0.2453], ["O", 0.8237, 0.3829, 0.0057], ["O", 0.8981, 0.372, 0.3521], ["Nb", 0.9465, 0.3375, 0.8852], ["O", 0.7277, 0.6917, 0.1974], ["O", 0.8793, 0.4621, 0.6069], ["Nb", 0.5017, 0.8978, 0.8058], ["O", 0.0239, 0.6491, 0.5775], ["O", 0.577, 0.04, 0.8401], ["O", 0.0327, 0.6885, 0.7963], ["O", 0.612, 0.7806, 0.754], ["O", 0.1651, 0.7461, 0.0314], ["O", 0.0439, 0.0577, 0.8413], ["O", 0.2681, 0.4404, 0.6767]]}, "structure_after_r2scan": {"lattice_angstrom": [[11.085, -0.378, -0.029], [-0.378, 11.529, -0.319], [-0.029, -0.319, 11.587]], "sites_fractional": [["Nb", 0.5921, 0.3315, 0.5223], ["O", 0.5154, 0.526, 0.3056], ["O", 0.8271, 0.2756, 0.7928], ["O", 0.6266, 0.5427, 0.0047], ["Nb", 0.1647, 0.7497, 0.6738], ["Zr", 0.0469, 0.7178, 0.3956], ["Zr", 0.0778, 0.6476, 0.967], ["Nb", 0.9002, 0.9183, 0.6095], ["O", 0.4288, 0.9548, 0.3986], ["O", 0.298, 0.8784, 0.7431], ["O", 0.7358, 0.4387, 0.2037], ["Nb", 0.6263, 0.1193, 0.9838], ["O", 0.7468, 0.6151, 0.8026], ["O", 0.9704, 0.5111, 0.8519], ["O", 0.8768, 0.605, 0.401], ["Zr", 0.6214, 0.6827, 0.9006], ["Nb", 0.5676, 0.0143, 0.4944], ["O", 0.1615, 0.0149, 0.3389], ["Nb", 0.3026, 0.136, 0.0345], ["O", 0.9654, 0.9096, 0.0477], ["O", 0.9266, 0.0816, 0.6144], ["O", 0.4887, 0.3092, 0.3927], ["O", 0.466, 0.1253, 0.0517], ["O", 0.5241, 0.1451, 0.5617], ["O", 0.5113, 0.8905, 0.6027], ["Nb", 0.1583, 0.4048, 0.1052], ["O", 0.6178, 0.2743, 0.9393], ["O", 0.7165, 0.2156, 0.1292], ["Zr", 0.8885, 0.2533, 0.6314], ["Nb", 0.6632, 0.4022, 0.0517], ["Nb", 0.9551, 0.4698, 0.4543], ["O", 0.7995, 0.0873, 0.9413], ["O", 0.466, 0.8024, 0.9194], ["O", 0.6588, 0.0698, 0.367], ["Nb", 0.9178, 0.9847, 0.9134], ["Nb", 0.4313, 0.3895, 0.2612], ["O", 0.5134, 0.6397, 0.5968], ["Nb", 0.1923, 0.1774, 0.3003], ["O", 0.0236, 0.319, 0.5229], ["O", 0.8029, 0.9197, 0.222], ["Nb", 0.6432, 0.7721, 0.5813], ["O", 0.2475, 0.0091, 0.5631], ["O", 0.2072, 0.7831, 0.5121], ["O", 0.7249, 0.9363, 0.554], ["O", 0.9676, 0.86, 0.4761], ["O", 0.4721, 0.5705, 0.8269], ["Zr", 0.8984, 0.6136, 0.7197], ["O", 0.0256, 0.2908, 0.0091], ["O", 0.0184, 0.4621, 0.1619], ["O", 0.2789, 0.444, 0.2236], ["O", 0.3366, 0.2129, 0.2335], ["O", 0.2225, 0.2412, 0.4512], ["Zr", 0.114, 0.8838, 0.1708], ["O", 0.6468, 0.7197, 0.4304], ["Zr", 0.1955, 0.03, 0.743], ["Nb", 0.2645, 0.9224, 0.4317], ["O", 0.675, 0.4599, 0.4694], ["O", 0.9784, 0.7782, 0.2424], ["O", 0.2376, 0.1931, 0.6942], ["O", 0.0718, 0.8997, 0.6791], ["O", 0.7315, 0.7989, 0.9966], ["O", 0.1943, 0.8037, 0.306], ["O", 0.1825, 0.5133, 0.9937], ["O", 0.895, 0.1459, 0.2278], ["O", 0.2959, 0.06, 0.8899], ["Zr", 0.8917, 0.3146, 0.1726], ["O", 0.8654, 0.9, 0.7813], ["Nb", 0.4196, 0.5414, 0.6826], ["Nb", 0.7436, 0.0654, 0.2233], ["O", 0.2592, 0.2849, 0.0221], ["Nb", 0.8294, 0.7763, 0.1262], ["O", 0.8063, 0.7459, 0.6207], ["Nb", 0.1772, 0.303, 0.6071], ["O", 0.6395, 0.0074, 0.0989], ["O", 0.7353, 0.2538, 0.5487], ["O", 0.5064, 0.3584, 0.1265], ["Zr", 0.6972, 0.5723, 0.333], ["O", 0.0956, 0.5449, 0.4054], ["O", 0.9243, 0.6668, 0.0407], ["O", 0.0499, 0.313, 0.7394], ["O", 0.1913, 0.0498, 0.1273], ["O", 0.509, 0.4006, 0.6433], ["O", 0.2825, 0.6475, 0.6997], ["O", 0.0929, 0.2696, 0.2258], ["O", 0.83, 0.3845, 0.0063], ["O", 0.8892, 0.3655, 0.3452], ["Nb", 0.9514, 0.3523, 0.8806], ["O", 0.7263, 0.6813, 0.2042], ["O", 0.8865, 0.4678, 0.6143], ["Nb", 0.4733, 0.8856, 0.794], ["O", 0.0321, 0.6651, 0.5912], ["O", 0.5556, 0.025, 0.8479], ["O", 0.0579, 0.7127, 0.8077], ["O", 0.6068, 0.7885, 0.7568], ["O", 0.1722, 0.7776, 0.0528], ["O", 0.0518, 0.0629, 0.8572], ["O", 0.2722, 0.4352, 0.6267]]}, "run_times": ["r²SCAN and HSE06 on the channel's crystal in our DFT code (8 atoms): 279 s on 16 vCPUs (AMD EPYC).", "melt and quench of the insulator on the channel with PET-MAD, 10 runs (234 atoms): 508 to 1,313 s each on 16 vCPUs (AMD EPYC, Intel Xeon).", "r²SCAN relaxation of the stack in our DFT code, 10 runs (234 atoms): 307 to 776 s each on 16 vCPUs (AMD EPYC, Intel Xeon).", "melt, quench and vibrations of the glass with PET-MAD, on its energy's gradient, 6 runs (97 atoms): 2,373 to 2,907 s each on 4 vCPUs (AMD EPYC, Intel Xeon).", "r²SCAN relaxation of the glass in our DFT code, 6 runs (97 atoms): 133 to 528 s each on 16 vCPUs (AMD EPYC, Intel Xeon).", "levels of the glass in our DFT code, once with HSE06 and twice with dielectric-dependent PBE0, 6 runs (97 atoms): 214 to 276 s each on 16 vCPUs (AMD EPYC)."]}